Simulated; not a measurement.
{"formula": "La2H4S", "space_group": "R-3m", "property": "electric field gradients and quadrupole couplings", "method": {"name": "r²SCAN", "program": "dft", "known_error": "In our tests on 74 crystals, 83 quadrupole couplings of various elements lay typically 10% from the measured ones, and within 25% four times in five, though small ones can be far off."}, "notes": ["The gradients are for atoms at rest. Vzz is the tensor's principal value of largest size. A coupling is the size of eQVzz/h, for the isotope's tabulated quadrupole moment Q (Stone, IAEA, INDC(NDS)-0833, 2021). A site's number counts its element's sites in the structure's order.", "Our tests had no ²H.", "The remaining notes are on the crystal's structure and ground state.", "The gap in r²SCAN is typically 20 to 30% too narrow, by our tests."], "values": {"sites": {"La": {"Vzz_1e21_V_per_m2": 6.89, "asymmetry": 0.0, "Vzz_axis": "along c (towards a neighbouring H)", "isotope": "139La", "quadrupole_coupling_size_MHz": 34.3, "highest_NQR_line_MHz": 7.36}, "H1": {"Vzz_1e21_V_per_m2": 0.132, "asymmetry": 0.0, "isotope": "2H", "quadrupole_coupling_size_MHz": 0.0091, "highest_NQR_line_MHz": 0.0068}, "H2": {"Vzz_1e21_V_per_m2": -0.42, "asymmetry": 0.0, "isotope": "2H", "quadrupole_coupling_size_MHz": 0.029, "highest_NQR_line_MHz": 0.022}, "S": {"Vzz_1e21_V_per_m2": -0.198, "asymmetry": 0.0, "isotope": "33S", "quadrupole_coupling_size_MHz": 0.332, "highest_NQR_line_MHz": 0.166}}}, "structure": {"cell": {"a": 4.017, "c": 22.106}, "sites": [["La", "6c", 0, 0, 0.2457], ["H", "6c", 0, 0, 0.1359], ["H", "6c", 0, 0, 0.431], ["S", "3a", 0, 0, 0]], "relaxed_in": "r²SCAN", "starting_structure": "a calculated one from the Alexandria database"}, "ground_state": {"method": "r²SCAN", "program": "dft", "energy_above_hull_meV_per_atom": 0, "magnetic_order": "none"}, "run_times": {"this_property": ["r²SCAN single point with electric field gradients (7 atoms, 400 k-points): 8 s on 4 vCPUs (Intel Xeon)."]}}